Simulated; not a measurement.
{"formula": "LaAlO3", "space_group": "Pm-3m", "property": "band gap under pressure", "method": {"name": "r²SCAN, from cells of slightly less and more volume with the shape and atoms relaxed, at 0 K", "program": "dft", "known_error": "In our tests of r²SCAN on nine mostly stiff crystals without moments, the gap's dE/d ln V was on average 1.0 eV from the measured one and its dE/dP 7 meV per GPa, though a soft crystal's error per GPa can be many times that."}, "notes": ["The remaining notes are on the crystal's structure and ground state.", "A measured crystal that otherwise matches it is reported with a distortion to a lower symmetry, which the calculated one lacks.", "The gap in r²SCAN is typically 20 to 30% too narrow, by our tests."], "values": {"gap_slope_with_pressure_meV_per_GPa": 10.2, "gap_slope_with_log_volume_eV": -2.16, "least_direct_gap_slope_with_log_volume_eV": -1.05, "hydrostatic_bulk_modulus_GPa": 212}, "structure": {"cell": {"a": 3.787}, "sites": [["La", "1a", 0, 0, 0], ["Al", "1b", 0.5, 0.5, 0.5], ["O", "3c", 0, 0.5, 0.5]], "relaxed_in": "r²SCAN", "starting_structure": "a calculated one from the Materials Project"}, "measured": ["The measured bulk modulus is 190 GPa, for the crystal whose published structure has space group R-3c (quoted by Tsujimoto et al., Scientific Reports, 2016).", "Crystals usually soften as they warm, so a modulus that is measured at room temperature tends to lie below the true one at 0 K."], "ground_state": {"method": "r²SCAN", "program": "dft", "energy_above_hull_meV_per_atom": 0, "band_gap_eV": 4.02, "magnetic_order": "none"}, "notes_on_the_results": {"notes": ["With 2% less and more volume (steps of 0.02 in ln V), and the shape and atoms relaxed, the pressure changes by +4.42 and −4.07 GPa, which is a bulk modulus of 212 GPa.", "The r²SCAN gap changes by +43 meV when squeezed and by −43 meV when stretched, so dE/d ln V is −2.16 eV and dE/dP is 10.2 meV per GPa.", "The least direct gap changes by +20 meV when squeezed and by −22 meV when stretched, so its dE/d ln V is −1.05 eV and its dE/dP is 4.9 meV per GPa."]}, "run_times": {"this_property": ["r²SCAN relaxation in a fixed cell, 3 runs (5 atoms, 686 k-points, 1 step): 3 s each on 4 vCPUs (AMD EPYC), summing to 9 s.", "r²SCAN single point with band energies, 3 runs (5 atoms, 256 k-points, bands at 36 k-points): 1 to 2 s each on 4 vCPUs (AMD EPYC), summing to 4 s.", "Together these used 52 vCPU-seconds."]}}